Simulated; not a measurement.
{"molecule": "GaF3(OMe2)", "what": "The cross section and rate for the ionisation of (dimethyl ether)trifluorogallium by electrons, with its polarisability, in the gas", "formula": "C2H6F3GaO", "ligands": {"OMe2": "dimethyl ether"}, "about": "Each species is calculated as one molecule in vacuum, in its lowest form found. Molecules are chosen to fill series, and some have never been made.", "series": ["The ions of MF3(OMe2), in the gas", "The ions of Ga(OMe2)X3, in the gas", "The ions of GaF3L (L neutral), in the gas"], "method": {"structure": "The lowest form found of the neutral, a singlet, from starts that the learned potential OrbMol-v2 proposed. It was relaxed in ωB97X-D3(BJ), in PySCF.", "cross_section": "The binary-encounter-Bethe (BEB) model of Kim and Rudd (Phys. Rev. A 50, 3954), a formula with no fitted constant, on the binding and kinetic energies of Hartree–Fock orbitals from PySCF 2.15.1. Those are in def2-TZVP. The level with the largest share (96%) of the orbital that ωB97X-D3(BJ)'s ion lacks is moved to ωB97M-V's vertical ionisation energy, as is any that lies above that, and the others keep Hartree–Fock's energies, which are often too deep. The rates depend strongly on those levels, so they're rougher than the peak. It's the total over all the ions that a collision gives, but leaves out excitation followed by autoionisation. Orbitals of like energies are listed together. Atoms beyond Ne have that basis uncontracted, and SBKJC core potentials, after Huo and Kim (Chem. Phys. Lett. 319, 576). Ionisation from those cores is left out.", "on_G₀W₀'s_levels": "The same sum, on ωB97X-D3(BJ)'s orbitals in that basis, with their binding energies from PySCF's G₀W₀ (density-fitted, by analytic continuation), and with no level moved. Each estimates a band of the photoelectron spectrum, without spin–orbit coupling, though beyond about 20 eV a real band often breaks up into satellites. Levels that DFT puts deeper than 40 eV only keep DFT's energies, and are marked so. A level's make-up is Löwdin's, in the free atoms' orbitals.", "dipole_and_polarisability": "ωB97M-V without its VV10 term, in PySCF, with all electrons in x2c-TZVPPall and diffuse functions. The polarisability is the electronic part alone, from the dipole in small static fields."}, "checks_against_measurements": ["On 13 measured peak cross sections of main-group molecules (etchants, CO2 and halides of Si, Ga, Ge and Sn), BEB on Hartree–Fock's levels is off by a mean of 1.54 Å² (20.6%), and it misses the limits that were set beforehand (20% in values, 50% in their differences, and 85% of those with the right sign). Its mean signed error is -9.8%, and its largest is 3.71 Å². Its differences between related molecules are 38% off, and 10 of the 11 that are clearly not zero have the right sign. On those 13, BEB on G₀W₀'s levels is off by 22.7%, and misses the limits too. On 7 more (alcohols, oxides of nitrogen and C2H2), which are too few to judge, the two are off by 12.5% and 20.6%, or 16.1% and 19.5% with a rough value for SiMe4.", "The rates, and the cross sections away from the peak, aren't checked.", "On 240 measured photoelectron bands up to 20 eV, of 50 small closed-shell molecules with no metal (matched in order), G₀W₀ is off by a mean of 0.24 eV (1.6%) and at most 1.0 eV, which passes the limit of 3% that was set beforehand. On 58 measured first bands of closed shells, many with heavy atoms, G₀W₀ is off by a mean of 0.15 eV (1.3%) and at most 0.5 eV, which passes the limit of 3% that was set beforehand. Radicals' aren't checked.", "On 16 measured polarisabilities (of hydrides, halides, three metallocenes and OsO4), ωB97M-V is off by a mean of 0.31 Å³ (3.6%), which passes the limit of 6% that was set beforehand, as do its trends. It had no case like this one, so this counts as unchecked."], "vertical_ionisation_energy_eV": {"ωB97M-V": 12.25, "PBE0-D3(BJ)": 11.98, "r²SCAN-D4": 11.54, "B2GP-PLYP-D3(BJ)": 12.41, "CCSD(T)": 12.51}, "Hartree–Fock_orbitals_[binding_eV,kinetic_eV,electrons]": [[14.1, 53.5, 2, "moved to the ionisation energy"], [15.6, 55.7, 4], [16.0, 87.4, 8], [16.4, 70.9, 4], [16.6, 34.1, 2], [17.1, 76.0, 4], [18.3, 67.9, 2], [19.2, 44.6, 2], [19.8, 40.2, 2], [20.6, 44.7, 2], [25.6, 44.3, 2], [28.1, 41.8, 2], [32.9, 346.4, 10], [39.9, 70.9, 2], [41.3, 107.4, 6], [124.0, 166.5, 6], [179.9, 88.4, 2], [308.3, 436.0, 4], [562.2, 794.4, 2], [713.9, 1013.4, 6]], "BEB_cross_section_Å²": {"15 eV": 0.166, "20 eV": 1.6, "30 eV": 5.21, "50 eV": 9.22, "70 eV": 10.8, "100 eV": 11.5, "200 eV": 10.4, "500 eV": 6.85, "1000 eV": 4.39}, "its_peak": {"eV": 106, "Å²": 11.5}, "BEB_rate_coefficient_for_Maxwellian_electrons_m³_per_s": {"kT = 2 eV": {"value": 3.8e-17, "with_the_methods'_highest_and_lowest_ionisation_energies": [3.5e-17, 4.9e-17]}, "kT = 3 eV": {"value": 5.7e-16, "with_the_methods'_highest_and_lowest_ionisation_energies": [5.5e-16, 6.5e-16]}, "kT = 5 eV": {"value": 6.2e-15, "with_the_methods'_highest_and_lowest_ionisation_energies": [6.1e-15, 6.6e-15]}, "kT = 10 eV": {"value": 4.9e-14, "with_the_methods'_highest_and_lowest_ionisation_energies": [4.9e-14, 5.1e-14]}}, "on_G₀W₀'s_levels": {"G₀W₀_levels_[binding_eV,kinetic_eV,electrons,make-up]": [[12.7, 61.0, 2, "58% O 2p, 21% H 1s"], [14.0, 88.9, 12, "92% F 2p"], [14.8, 61.4, 2, "44% F 2p"], [15.2, 75.1, 4, "78% F 2p"], [15.4, 38.7, 2, "49% C 2p, 31% H 1s"], [15.9, 30.7, 2, "58% C 2p, 35% H 1s"], [16.7, 64.1, 2, "60% F 2p"], [18.1, 37.5, 2, "43% C 2p, 33% O 2p"], [18.1, 45.8, 2, "39% C 2p, 36% O 2p"], [18.9, 44.2, 2, "37% O 2p, 28% C 2p"], [23.1, 49.6, 2, "35% C 2s, 34% H 1s"], [25.3, 55.1, 2, "45% C 2s, 26% H 1s"], [27.4, 343.2, 10, "96% Ga 3d"], [35.1, 94.6, 6, "58% F 2s, 21% O 2s"], [35.3, 109.4, 2, "87% F 2s"], [105.9, 165.3, 6, "100% Ga 3p", "DFT's"], [156.7, 87.7, 2, "100% Ga 3s", "DFT's"], [282.1, 435.6, 4, "99% C 1s", "DFT's"], [525.7, 793.8, 2, "100% O 1s", "DFT's"], [672.3, 1012.9, 6, "100% F 1s", "DFT's"]], "BEB_cross_section_Å²": {"15 eV": 0.306, "20 eV": 2.52, "30 eV": 6.68, "50 eV": 11.1, "70 eV": 12.8, "100 eV": 13.4, "200 eV": 11.9, "500 eV": 7.8, "1000 eV": 4.98}, "its_peak": {"eV": 102, "Å²": 13.4}, "BEB_rate_coefficient_for_Maxwellian_electrons_m³_per_s": {"kT = 2 eV": 6.1e-17, "kT = 3 eV": 8.8e-16, "kT = 5 eV": 8.8e-15, "kT = 10 eV": 6.4e-14}, "agreement": "Its first level, at 12.72 eV, is 4% above ωB97M-V's vertical ionisation energy. Its peak is 16% above that on Hartree–Fock's levels, and its rate at kT = 3 eV is 54% above theirs."}, "in_ωB97M-V": {"dipole_moment_D": 5.91, "mean_polarisability_Å³": 8.28}, "atoms_in_ωB97X-D3(BJ)_Å": "Ga 0.000 0.000 0.000; F 1.365 -1.107 -0.119; F -0.436 0.837 -1.480; F -1.241 -0.425 1.166; C 1.299 1.132 2.336; O 0.913 1.474 0.991; C 1.945 2.142 0.240; H 1.554 2.055 2.877; H 2.158 0.443 2.315; H 0.431 0.645 2.798; H 1.524 2.355 -0.751; H 2.825 1.487 0.148; H 2.207 3.078 0.754", "run_times": ["ωB97X-D3(BJ) relaxations of a neutral species, with its vibrations, and its single points in four functionals and with spin–orbit coupling, and its ions at that structure, its Hartree–Fock orbitals and its dipole in small fields, in PySCF (13 atoms): 326 s on 8 vCPUs (AMD EPYC).", "ωB97X-D3(BJ) single points of a neutral and its cation, with the neutral's Hartree–Fock orbitals and G0W0 levels, in PySCF (13 atoms): 174 s on 4 vCPUs (AMD EPYC)."]}